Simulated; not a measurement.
{"formula": "TaSeBr", "space_group": "C2/m", "property": "one free layer's structure and bands, and the energy to peel it off the crystal", "method": {"name": "r²SCAN+rVV10, with HSE06 for the gap that is marked so", "program": "dft", "known_error": "In our tests its exfoliation energies lay within the wide scatter of measurements for three crystals and 35% under the one measurement for a fourth, the gaps of 11 monolayers were on average a fifth narrower than tunnelling spectra give on a substrate (which itself narrows them), and the ionisation energies of three dichalcogenides were within 0.15 eV of the usual values on a substrate, so that with the narrow gaps their affinities came out 0.4 to 0.6 eV too large, while wide-gap BN's ionisation energy was 1.5 eV too small. Those tests were all without HSE06."}, "notes": ["X lies along the layer's a, and Y along its b.", "Here k is in the reciprocal vectors of the layer's cell.", "The layer's other figures leave out spin–orbit coupling.", "The shortest contact between the crystal's layers is Se–Se.", "The layer was relaxed with about 14 Å of vacuum between its images, keeping its symmetry, and wasn't tested for distortions or unstable vibrations. Its cell is converged to about 0.3% by its stress, with any steps made between relaxations in fixed cells.", "The space group and the ground state are the bulk crystal's, as are the sizes of the errors in the later notes, though their warnings about the method hold for the layer too."], "caution": "Some of these results are doubtful; see the notes after them.", "structure": {"free_layer": {"layer_group_in_its_standard_setting": "p2_1/m11", "cell": {"a": 3.37, "b": 6.25, "gamma": 90.0}, "columns": ["element", "x", "y", "height_Å"], "atoms": [["Ta", 0.25, 0.8174, -0.055], ["Ta", 0.75, 0.1826, 0.055], ["Se", 0.75, 0.9186, -1.908], ["Se", 0.25, 0.0814, 1.908], ["Br", 0.25, 0.4209, -1.447], ["Br", 0.75, 0.5791, 1.447]], "relaxed_in": "r²SCAN+rVV10"}, "bulk_crystal": {"cell": {"a": 14.409, "b": 3.397, "c": 6.243, "beta": 112.96}, "sites": [["Ta", "4i", 0.2452, 0, 0.3128], ["Se", "4i", 0.3928, 0, 0.7112], ["Br", "4i", 0.1418, 0, 0.8219]], "relaxed_in": "r²SCAN+rVV10", "starting_structure": "a guess, made by putting other elements into another crystal's structure, and relaxing or resizing it with learned potentials"}}, "values": {"exfoliation_energy_meV_per_Å2": 18.5, "exfoliation_energy_meV_per_atom": 65, "layer_band_gap_eV": 0.13, "layer_gap_is_direct": null, "layer_least_direct_gap_eV": 0.14, "layer_least_direct_gap_at": "a point near k = (0.14, 0.5)", "layer_band_gap_hse06_eV": 0.3, "layer_band_gap_with_spin_orbit_eV": 0.1, "layer_ionisation_energy_eV": 5.3, "layer_electron_affinity_eV": 5.16, "layer_magnetic_order": "none", "layer_thickness_between_outermost_nuclei_Å": 3.82, "layer_strain_when_freed_percent": {"least": -0.8, "greatest": 0.1}, "layer_spacing_in_the_crystal_Å": 6.63, "shortest_contact_between_layers_Å": 3.72}, "ground_state": {"method": "r²SCAN+rVV10", "program": "dft", "energy_above_hull_meV_per_atom": 18, "magnetic_order": "none"}, "notes_on_the_results": {"notes": ["The layer's gap comes out indirect, with its valence top at a point 0.3 of the way from Γ to X and its conduction bottom at a point near k = (0.14, 0.5), but by under 0.1 eV, too little for the method to settle.", "In HSE06, by the DFT code, at the same positions and without spin–orbit coupling, the layer's gap is 0.30 eV, direct or nearly so. The crystal's gap in HSE06 is zero.", "In the DFT code's r²SCAN+rVV10, the layer's gap is 0.10 eV with spin–orbit coupling and 0.13 eV without. The gaps alone don't show whether it has inverted the bands."]}, "run_times": {"this_property": ["r²SCAN+rVV10 single point, 11 runs (6 atoms): from 7 s (144 k-points, spin-polarised, cell with vacuum) to 62 s (1,440 k-points) on 16 vCPUs, summing to 4.5 min.", "r²SCAN+rVV10 single point, 3 runs (6 atoms): from 6 s (45 k-points, cell with vacuum) to 34 s (144 k-points, cell with vacuum) on 4 vCPUs, summing to 54 s.", "r²SCAN+rVV10 relaxation in a fixed cell, 4 runs (6 atoms, 144 k-points, cell with vacuum): from 7 s (4 steps) to 11 s (5 steps) on 16 vCPUs, summing to 35 s.", "r²SCAN+rVV10 single point with band energies, 2 runs (6 atoms, 45 k-points, bands at 128 k-points, cell with vacuum): 4 to 8 s each on 16 vCPUs.", "r²SCAN+rVV10 single point with band energies, 6 runs (6 atoms, 45 k-points, cell with vacuum): from 10 s (bands at 30 k-points) to 30 s (bands at 33 k-points) on 4 vCPUs, summing to 2.4 min.", "HSE06 single point with band energies, 3 runs (6 atoms, 70 k-points): from 28 s (bands at 20 k-points) to 30 s (bands at 4 k-points) on 32 vCPUs, summing to 87 s.", "HSE06 single point with band energies (6 atoms, 135 k-points, bands at 7 k-points): 9 s on 16 vCPUs (AMD EPYC).", "HSE06 single point (6 atoms, 70 k-points): 25 s on 32 vCPUs (Intel Xeon).", "HSE06 single point (6 atoms, 135 k-points): 16 s on 16 vCPUs (Intel Xeon).", "r²SCAN+rVV10+SOC single point with band energies, 2 runs (6 atoms, 30 k-points): 12 s (bands at 16 k-points) and 45 s (with a search for the band edges over many further k-points) on 16 vCPUs (Intel Xeon).", "Together these used 3.0 vCPU-hours."]}}